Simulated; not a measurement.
{"what": "The least recoil energy that knocks Hf off a surface, as in sputtering and in the ion step of plasma atomic layer etching", "surface": "hydroxylated monoclinic HfO₂(-111), with 2.3 terminal OH and 2.3 bridging OH per nm²", "kick": "It's given to the Hf atom, along the outward normal.", "series": "Other records change the material, its ending, the modifier, its coverage, the kicked atoms or the angle.", "method": "Born–Oppenheimer molecular dynamics in plane-wave PAW DFT, with r²SCAN in VASP, a cutoff of 400 eV and no dipole correction. It has Γ alone, Gaussian smearing of 0.08 eV, whose free energy it follows, and the PAW files H, Hf_pv and O.", "search": "The kicked atoms are given one common velocity, and the rest start still, at 0 K. Velocity Verlet moves them on VASP's forces, with no thermostat and a time step that keeps each move under about 0.1 Å. As bonds stretch, the electrons are solved again from spin-polarised starts, and a lower state is taken. A trial near the threshold then goes back to about where that state became the lower. The energy that it still gains is added to the outward motion of the kicked atoms and their ligands. A trial ends once the leading atom has turned back, or has come clear, with whatever it carries, by 2.5 Å more than the covalent radii's sum and at least 4 Å, or by 0.8 Å less once it's over the whole slab and pulled by under 0.2 eV/Å. One that does neither in 1.6 ps or 700 steps, or that nears the slab's next image, counts as not leaving. One that is clear counts as leaving if it has energy to spare. That is its kinetic energy along the normal, less the binding that remains and the numerical drift of the total energy, of which a hot molecule, or one with atoms that weren't kicked, is charged only its rise's share. The binding comes from the slab and the fragment calculated apart, each neutral and as it stands. Kicks are tried until one that takes it off and one that doesn't lie within 6%. That assumes that a stronger kick never does less, which can fail where the atom runs into others or can take them with it. Where that seemed likely, a weaker kick was tried too.", "limits": "This is one site and one direction, and counts only the first flight. What leaves is taken to be neutral, and the electrons stay in their lowest state that was found. Their total spin is free to change, which a real flight may be too quick for, and would then cost more. There are no vibrations, which would spread the threshold, and no spin–orbit coupling, which would lower it for a heavy open-shell atom. It isn't the ion energy at which sputtering begins, since an ion passes on only part of its energy, and that has to be turned outwards.", "check_against_measurements": "Three thresholds in r²SCAN were checked against electron-beam damage. A threshold's largest part is the energy to free an atom, which was checked by 24 elements' cohesive energies, without zero-point or spin–orbit terms. In r²SCAN those are a mean of 0.36 eV (6%) off, and the differences between elements 0.51 eV (25%), of which 94% have the right sign. The three thresholds meet the marks that were set beforehand, and those differences miss theirs, of 20%. Neither check has a surface of this sort, so it's unchecked.", "slab": "Hf₃₆H₁₂O₇₈, over 131 Å². The slab was cut from the bulk crystal, with 3 trilayers, of which the lowest is held. Water was split on it, at places that were sought with the learned potential PET-MAD and ranked in r²SCAN+rVV10. Its back has the same ending, which is held too. A terminal OH can lean over to bridge two Hf at almost no change of energy, so an adsorbate can move it. On the like face of ZrO₂ every OH is bridging. Its lattice is r²SCAN+rVV10's, from our DFT code. Its free atoms were relaxed in r²SCAN in VASP, to a largest force of 0.04 eV/Å.", "threshold_in_r²SCAN": {"eV": 21.5, "between_eV": [21.08, 22.24], "found": "where the spare energy vanishes, by interpolation", "the_Hf_leaves_just_above_it_as": "HfO₂(OH)", "note": "After a kick of 21.08 eV, HfO₂(OH) comes clear, but too slowly along the normal to get away. It then still has 1.1 eV of sideways motion, and wasn't followed further, so it might bounce off, and a kick under this threshold remove it in the end."}, "doubts": ["Some of these results are doubtful; see the notes after them."], "the_kicked_atoms": {"about": "In r²SCAN, before the kick. Bonds are judged by distance, up to 1.25 times the covalent radii's sum, but none is counted between a compound's cations, and only one for an H on a non-metal. Bader's charges scatter by about 0.1 e between like atoms.", "kicked_mass_Da": 178.5, "depth_of_the_Hf_under_the_highest_atom_Å": 2.28, "bonds_to_the_rest_Å": {"Hf–O": [1.98, 2.05, 2.12, 2.12, 2.15, 2.23]}, "in_the_way": "Going straight, a kicked Hf would pass 1.84 Å from O 116. They're 2.12 Å apart at rest, and their covalent radii sum to 2.41. That atom is carried off too.", "Bader_charges_e": {"the_kicked_Hf": 2.63, "mean_of_the_atoms_that_hold_it": {"O": -1.32}}, "the_slab's_gap_on_these_k_points_eV": 4.91}, "frozen_removal_energy": {"about": "The energy to take the kicked atoms far away with every atom frozen, theirs and the slab's, as single points on the r²SCAN structure. The slab and the free atoms are each neutral, and each the lowest that a few starting spins led to. The other methods start from r²SCAN's electronic states, and only rVV10 has long-range dispersion. Nothing relaxes, so it's more than a desorption energy.", "eV": {"r²SCAN": 24.6, "r²SCAN+rVV10": 24.93, "PBEsol": 24.55, "RPBE": 22.16, "HSE06": 24.7}, "the_methods": "agree that it costs energy", "spread_eV": 2.77, "spread_%_of_r²SCAN's": 11.3, "moments_in_r²SCAN_μB": {"free Hf": 2, "the slab that is left": 4.0}}, "trials_in_r²SCAN": [{"kick_eV": 17.92, "outcome": "the Hf turned back", "after_fs": 289, "steps_calculated": 193, "highest_rise_Å": 3.84, "drift_of_the_total_energy_%_of_the_kick": 4.0}, {"kick_eV": 21.08, "outcome": "HfO₂(OH) comes clear, but would fall back", "after_fs": 307, "steps_calculated": 207, "highest_rise_Å": 5.83, "binding_that_remains_eV": 1.27, "spare_eV": -0.35, "drift_of_the_total_energy_%_of_the_kick": 3.5}, {"kick_eV": 22.24, "outcome": "HfO₂(OH) leaves", "after_fs": 297, "steps_calculated": 203, "highest_rise_Å": 6.32, "binding_that_remains_eV": 1.26, "spare_eV": 0.58, "drift_of_the_total_energy_%_of_the_kick": 3.3}, {"kick_eV": 22.49, "outcome": "HfO₂(OH) leaves", "after_fs": 287, "steps_calculated": 197, "highest_rise_Å": 6.29, "binding_that_remains_eV": 1.37, "spare_eV": 0.68, "drift_of_the_total_energy_%_of_the_kick": 3.0}, {"kick_eV": 34.74, "outcome": "HfO(OH)₂ leaves", "after_fs": 129, "steps_calculated": 111, "highest_rise_Å": 5.29, "kinetic_energy_along_the_normal_eV": 14.82, "binding_that_remains_eV": 0.15, "spare_eV": 14.41, "drift_of_the_total_energy_%_of_the_kick": 1.4}], "the_slowest_flight_that_left": {"about": "In r²SCAN, after the kick of 22.24 eV. The rise, the kinetic energy and the pull are along the normal, for the centre of mass of the kicked atoms with any ligands that hung on them, less any that have broken away. Their moment is that within the PAW spheres, which hold only part of it.", "columns": ["fs", "rise_Å", "kinetic_energy_eV", "the_cell's_potential_energy_eV", "pull_back_eV_per_Å", "moment_μB"], "rows": [[11.8, 0.57, 19.94, 2.1, 6.97, 0.0], [22.3, 1.03, 16.39, 4.71, 7.98, 0.0], [34.3, 1.51, 12.65, 7.22, 7.62, 0.0], [49.3, 2.02, 9.21, 9.0, 5.05, 0.0], [65.8, 2.52, 7.75, 11.23, 3.71, 0.0], [85.3, 3.02, 4.81, 13.09, 5.71, 0.0], [109.3, 3.53, 3.7, 13.18, 2.8, 0.0], [136.3, 4.01, 2.5, 14.31, 1.12, 0.0], [167.8, 4.52, 2.46, 15.44, -0.24, 0.0], [200.17, 5.01, 1.94, 15.66, -0.97, 0.0], [234.15, 5.52, 1.71, 15.91, 1.72, 0.0], [273.15, 6.0, 1.4, 15.88, -1.51, 0.0]], "hardest_pull_eV_per_Å": 8.0, "at_a_rise_of_Å": 1.16, "as_HfO₂(OH)_comes_clear": {"angle_from_the_normal_deg": 31, "kinetic_energy_of_its_sideways_motion_eV": 0.78, "kinetic_energy_of_its_rotation_and_vibration_eV": 0.75, "kinetic_energy_of_the_slab_eV": 3.18, "largest_move_of_an_atom_of_the_slab_Å": 2.18}}, "least_energy_of_a_particle_that_could_give_the_kick": {"about": "By the kinematics of one elastic head-on collision, from the r²SCAN threshold. They hold only for one direct hit from behind the atom, as by an electron that has crossed a thin foil, and aren't thresholds for a plasma's ions.", "an_ion_eV": {"He": 251.0, "Ne": 59.0, "Ar": 36.0, "Kr": 24.7, "Xe": 22.0}, "an_electron_keV": 921.0}, "tests_of_the_method": {"The frozen removal energy in r²SCAN on a shifted 2×2 mesh": {"eV": 24.6, "difference_eV": 0.0, "difference_%": 0.0}}, "structure": {"about": "In Å, with atoms counted from 0.", "cell": [[11.87, 0.0, 0.0], [-4.945, 11.033, 0.0], [0.0, 0.0, 25.3]], "symbols": ["H", "H", "H", "O", "O", "O", "H", "H", "H", "O", "O", "O", "O", "O", "O", "O", "O", "O", "Hf", "Hf", "Hf", "O", "O", "O", "Hf", "Hf", "Hf", "Hf", "Hf", "Hf", "O", "O", "O", "Hf", "Hf", "Hf", "O", "O", "O", "O", "O", "O", "O", "O", "O", "O", "O", "O", "O", "O", "O", "O", "O", "O", "Hf", "Hf", "Hf", "Hf", "Hf", "Hf", "O", "O", "O", "Hf", "Hf", "Hf", "O", "O", "O", "Hf", "Hf", "Hf", "O", "O", "O", "O", "O", "O", "O", "O", "O", "O", "O", "O", "O", "O", "O", "O", "O", "O", "Hf", "Hf", "Hf", "O", "O", "O", "Hf", "Hf", "Hf", "Hf", "Hf", "Hf", "O", "O", "O", "Hf", "Hf", "Hf", "O", "O", "O", "O", "O", "O", "O", "O", "O", "H", "H", "H", "O", "O", "O", "H", "H", "H"], "positions": [[0.148, 4.439, 2.0], [6.411, 8.122, 2.001], [5.751, 0.775, 2.004], [0.933, 4.409, 2.553], [7.196, 8.091, 2.554], [6.536, 0.742, 2.556], [1.708, 5.995, 2.787], [-3.897, 9.674, 2.787], [7.313, 2.317, 2.789], [2.221, 6.74, 3.193], [-3.384, 10.418, 3.194], [7.827, 3.063, 3.194], [-0.62, 7.793, 3.717], [10.59, 0.437, 3.717], [4.985, 4.115, 3.717], [4.84, 7.878, 3.891], [4.18, 0.523, 3.891], [-1.425, 4.201, 3.891], [9.5, 2.307, 4.263], [-1.71, 9.662, 4.263], [3.895, 5.984, 4.263], [2.403, 9.348, 4.307], [8.008, 5.67, 4.308], [1.743, 1.992, 4.309], [-1.849, 6.241, 4.467], [4.416, 9.918, 4.467], [3.756, 2.563, 4.468], [0.655, 3.841, 4.484], [6.92, 7.519, 4.484], [6.26, 0.164, 4.485], [-2.957, 8.05, 4.527], [8.253, 0.694, 4.528], [2.648, 4.372, 4.528], [1.168, 7.764, 4.787], [0.508, 0.409, 4.787], [6.774, 4.087, 4.787], [0.213, 5.793, 5.187], [6.478, 9.47, 5.187], [5.817, 2.116, 5.188], [-0.556, 2.245, 5.378], [5.71, 5.923, 5.378], [0.104, 9.6, 5.378], [2.897, 6.879, 5.728], [-2.708, 10.556, 5.728], [8.502, 3.201, 5.728], [-1.902, 6.449, 6.431], [4.363, 10.126, 6.431], [3.703, 2.771, 6.431], [6.61, 0.144, 6.788], [7.271, 7.499, 6.788], [1.005, 3.822, 6.788], [0.866, 7.658, 6.933], [6.471, 3.98, 6.933], [0.206, 0.303, 6.933], [-0.117, 5.653, 7.292], [5.488, 1.976, 7.293], [6.148, 9.331, 7.292], [5.995, 5.953, 7.54], [-0.27, 2.276, 7.54], [0.39, 9.631, 7.54], [4.226, 0.411, 7.615], [4.886, 7.766, 7.615], [-1.379, 4.088, 7.615], [-2.697, 10.847, 7.75], [2.908, 7.17, 7.75], [8.513, 3.492, 7.75], [9.625, 1.682, 7.684], [-1.585, 9.038, 7.684], [4.02, 5.36, 7.684], [-2.848, 7.474, 7.979], [8.362, 0.119, 7.979], [2.757, 3.797, 7.98], [8.036, 5.467, 8.35], [2.431, 9.145, 8.35], [1.771, 1.79, 8.35], [1.629, 5.631, 8.489], [7.234, 1.953, 8.489], [-3.976, 9.308, 8.489], [-1.06, 6.676, 8.839], [5.205, 10.353, 8.839], [4.545, 2.998, 8.839], [5.988, 6.211, 9.566], [0.383, 9.889, 9.566], [-0.277, 2.533, 9.566], [-2.412, 10.873, 9.919], [8.798, 3.518, 9.919], [3.193, 7.196, 9.919], [-3.18, 7.343, 10.07], [3.085, 11.021, 10.07], [2.424, 3.666, 10.07], [2.128, 9.034, 10.5], [7.733, 5.357, 10.5], [1.468, 1.679, 10.5], [-0.012, 5.072, 10.746], [6.254, 8.749, 10.746], [5.593, 1.394, 10.746], [-3.624, 9.278, 10.804], [7.586, 1.923, 10.804], [1.981, 5.6, 10.804], [-1.111, 6.888, 10.797], [5.155, 10.566, 10.797], [4.494, 3.21, 10.797], [0.901, 7.448, 10.986], [6.506, 3.77, 10.986], [0.241, 0.093, 10.986], [-1.259, 3.464, 11.015], [-0.599, 10.819, 11.015], [5.006, 7.141, 11.015], [-1.545, 8.923, 11.39], [4.059, 5.245, 11.39], [9.665, 1.567, 11.39], [-2.346, 5.343, 11.547], [3.92, 9.021, 11.547], [3.259, 1.666, 11.546], [6.683, 6.396, 12.073], [1.078, 10.073, 12.073], [0.417, 2.718, 12.073], [7.193, 7.143, 12.49], [1.588, 10.82, 12.49], [0.928, 3.465, 12.49], [7.971, 8.698, 12.728], [7.311, 1.342, 12.728], [1.705, 5.02, 12.728], [-3.12, 8.659, 13.294], [8.09, 1.303, 13.294], [2.485, 4.981, 13.294]], "held_atoms": [0, 1, 2, 3, 4, 5, 6, 7, 8, 9, 10, 11, 12, 13, 14, 15, 16, 17, 18, 19, 20, 21, 22, 23, 24, 25, 26, 27, 28, 29, 30, 31, 32, 33, 34, 35, 36, 37, 38, 39, 40, 41, 42, 43, 44], "kicked_atoms": [105], "direction_of_the_kick": [0, 0, 1], "moves_of_over_0.2_Å_by_the_end_of_the_trial_at_22.24_eV": {"O 74": [0.15, -0.11, -0.11], "O 78": [-0.05, -0.22, -0.06], "O 79": [-0.03, -0.24, 0.07], "O 80": [-0.05, -0.14, 0.15], "O 82": [0.02, 0.29, 0.03], "O 83": [0.04, -0.57, -0.02], "O 85": [-0.25, 0.09, -0.02], "O 87": [-0.01, -0.25, 0.14], "O 88": [0.17, 0.11, 0.05], "O 89": [-0.17, -0.05, 0.15], "Hf 90": [0.18, 0.1, 0.0], "Hf 91": [-0.33, -0.08, -0.2], "Hf 92": [0.01, -0.22, -0.19], "O 93": [-0.03, 0.48, 0.74], "O 94": [0.0, -0.22, 0.12], "O 95": [0.06, -0.04, 0.58], "Hf 96": [0.01, -0.24, 0.2], "Hf 100": [0.17, -0.22, 0.02], "Hf 101": [-0.09, -0.13, 0.19], "O 102": [-0.04, 0.16, -0.44], "O 103": [-0.2, -0.07, -0.1], "O 104": [0.06, -0.26, 0.26], "Hf 105": [-0.95, 1.54, 6.32], "Hf 107": [-0.13, -0.13, 0.27], "O 109": [-0.09, -0.21, 0.01], "O 110": [-1.21, 2.71, 7.12], "O 111": [1.14, -1.04, 4.44], "O 114": [0.08, -0.22, 0.09], "O 115": [0.0, -0.21, 0.03], "O 116": [-1.11, 2.46, 6.34], "H 117": [0.07, -0.25, 0.13], "H 118": [-0.7, -1.73, 0.17], "H 119": [-2.0, 1.44, 6.77], "O 120": [0.08, -0.12, 0.2], "O 121": [1.44, 0.38, -0.54], "O 122": [0.99, 1.89, -0.41], "H 123": [-0.08, 0.2, 0.32], "H 124": [0.92, 0.83, -0.27], "H 125": [0.01, 2.08, -0.04]}}, "notes_on_the_results": {"doubts": ["At 22.24 eV, HfO₂(OH) came clear with no moment, though it has an odd number of electrons when neutral. So it's probably an ion there, and the binding that remains, 1.26 eV (6% of the kick), includes the cost of making it neutral. As an ion, it may leave after a weaker kick."]}, "run_times": ["r²SCAN relaxation in VASP (126 atoms): 654 s on 32 vCPUs (AMD EPYC).", "single point in VASP (r²SCAN), 8 runs (120 to 126 atoms): 118 to 2,074 s each on 32 vCPUs (AMD EPYC, Intel Xeon).", "single points of a free atom or molecule in VASP, in several spin states (r²SCAN), 5 runs (1 to 6 atoms): 122 to 712 s each on 16 vCPUs (AMD EPYC, Intel Xeon).", "a leg of a r²SCAN trajectory in VASP, 20 runs (126 atoms): 463 to 4,846 s each on 32 vCPUs (AMD EPYC, Intel Xeon).", "single points in VASP (r²SCAN, r²SCAN+rVV10, PBEsol, RPBE), 2 runs (125 to 126 atoms): 376 to 1,127 s each on 32 vCPUs (AMD EPYC, Intel Xeon).", "single points of a free atom or molecule in VASP, in several spin states (r²SCAN, r²SCAN+rVV10, PBEsol, RPBE) (1 atoms): 642 s on 16 vCPUs (AMD EPYC).", "r²SCAN single point in VASP, with Bader's charges by critic2 (126 atoms): 134 s on 32 vCPUs (Intel Xeon).", "single points in VASP (r²SCAN, HSE06), 2 runs (125 to 126 atoms): 1,081 to 3,691 s each on 32 vCPUs (AMD EPYC, Intel Xeon).", "single points of a free atom or molecule in VASP, in several spin states (r²SCAN, HSE06) (1 atoms): 798 s on 16 vCPUs (Intel Xeon)."]}